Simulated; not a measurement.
{"formula": "BaMg2P2", "space_group": "P-3m1", "property": "electronic permittivity and Born charges", "method": {"name": "HSE06 perturbation theory, with the ions held, on the structure from r²SCAN+rVV10", "program": "dft", "known_error": "In our tests of HSE06 on 19 crystals without moments, the electronic permittivity was typically 2% from the measured one, and at worst 35% too low."}, "notes": ["The indices and the reflectance, at normal incidence, hold well below the gap and above the vibrations, and the polarisability is by Clausius and Mossotti's relation. A single permittivity is a mean over directions, and the single index and the reflectance follow from the mean electronic permittivity. The principal indices are listed lowest first, and the birefringence is their spread.", "Tensors have x along a and y in the plane of a and b, and a Born tensor is that of the atom at its site's listed position, with a row for each direction of the field.", "The structure's stability wasn't tested in HSE06.", "The remaining notes are on the crystal's structure and ground state.", "The gap in r²SCAN+rVV10 is typically 20 to 30% too narrow, by our tests."], "caution": "Some of these results are doubtful; see the notes after them.", "values": {"electronic_permittivity": 7.1, "refractive_index": 2.66, "principal_refractive_indices": [2.65, 2.65, 2.692], "birefringence": 0.042, "reflectance_below_the_gap": 0.206, "electronic_polarisability_Å3_per_formula_unit": 19.9, "electronic_permittivity_tensor": [[7.02, 0, 0], [0, 7.02, 0], [0, 0, 7.25]], "born_charges_e": [{"site": "Ba", "mean": 2.67, "tensor": [[2.4, 0, 0], [0, 2.4, 0], [0, 0, 3.2]]}, {"site": "Mg", "mean": 1.75, "tensor": [[1.8, 0, 0], [0, 1.8, 0], [0, 0, 1.64]]}, {"site": "P", "mean": -3.08, "tensor": [[-3.0, 0, 0], [0, -3.0, 0], [0, 0, -3.24]]}]}, "structure": {"cell": {"a": 4.355, "c": 7.578}, "sites": [["Ba", "1a", 0, 0, 0], ["Mg", "2d", "1/3", "2/3", 0.3771], ["P", "2d", "1/3", "2/3", 0.7231]], "relaxed_in": "r²SCAN+rVV10", "starting_structure": "a calculated one from the Materials Project"}, "ground_state": {"method": "r²SCAN+rVV10", "program": "dft", "energy_above_hull_meV_per_atom": 0, "magnetic_order": "none"}, "notes_on_the_results": {"notes": ["Where the gap without exact exchange is narrow or closed, as it is here, HSE06's electronic permittivity can be far off."]}, "run_times": {"this_property": ["HSE06 single point (5 atoms, 48 k-points): 6 s on 16 vCPUs (AMD EPYC).", "HSE06 DFPT permittivity and Born charges with their ground state (5 atoms, 48 k-points, 600-point k-mesh for the field's response in a reduced basis, 18-point k-mesh for the exact exchange in that response): 3.4 min on 16 vCPUs (AMD EPYC).", "Together these used 57 vCPU-minutes."]}}